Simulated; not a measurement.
{"formula": "Ca2MgPt2Ga3", "space_group": "Cm", "property": "orbital make-up of the electronic states", "method": {"name": "r²SCAN, with Löwdin's projections of the states", "program": "our DFT code", "known_error": "In our tests on 61 crystals, our DFT code and VASP agreed within 0.05 eV on a centre and 1 point on a share nine times in ten, but another choice of orbitals often changes a share by 10 to 60% of itself, and typically moves a centre by 0.1 eV, or by 0.3 for an early metal's d and 0.7 for a metal's p."}, "notes": ["Our DFT code projects the states on free atoms' orbitals, made orthogonal by Löwdin's method, and our own script averages over energy, so counts and shares are approximate.", "A shell's centre is the mean energy of the middle 80% of its filled states, over all its element's atoms, and its marks are the means around their 10% and 90% points. Its count includes its share of the bonds, so a formally empty shell has one too.", "Energies are from the Fermi level, and states are counted down to −12 eV, or −17 for Ga 4s and Ga 4p. A shell may have gaps between its marks, so its centre is a mean and needn't be a level. Weight in a distant band can pull a mark far out, and the centre too.", "Densities of states are of both spins, and are converged to about 5%, except beside narrow peaks and in dips. Those at the Fermi level are averaged over about 0.1 eV, so beside a steep edge they take in its tail.", "The rest of the states lies in shells that aren't named, such as most elements' outer s, or in no orbital, as between the atoms. Most metals' empty p shells aren't projected on, so their neighbours' counts and shares take in part of that weight.", "The empty d shell of Ca is projected on for the shares, and not for the counts.", "The d shell of Ca is wide enough to take in part of the neighbours' states, so its weight at the Fermi level can be too high.", "These states are calculated without spin–orbit coupling, which would split Pt 5d."], "values": {"filled_shells": {"Pt 5d": {"electrons_per_atom": 9.2, "centre_eV": -3.6, "lower_mark_eV": -4.9, "upper_mark_eV": -2.2}, "Ga 4s": {"electrons_per_atom": 1.4, "centre_eV": -6.34, "lower_mark_eV": -8.9, "upper_mark_eV": -1.7}, "Ga 4p": {"electrons_per_atom": 2.6, "centre_eV": -2.79, "lower_mark_eV": -6.3, "upper_mark_eV": -0.4}}, "states_at_the_fermi_level_per_eV_per_atom": 0.41, "mean_states_per_eV_per_atom_in_ranges_from_the_fermi_level": {"−1.5 to 0 eV": 0.42, "−0.3 to 0 eV": 0.43, "0 to 0.3 eV": 0.38, "0 to 1.5 eV": 0.34}, "shares_at_the_fermi_level_percent": {"Ga 4p": 46, "Ca 3d": 20, "Pt 5d": 12, "Ga 4s": 5, "the rest": 17}, "states_at_the_fermi_level_per_eV_per_atom_of_its_element": {"Ca 3d": 0.33, "Pt 5d": 0.2, "Ga 4s": 0.055, "Ga 4p": 0.5}}, "structure": {"cell": {"a": 10.223, "b": 4.271, "c": 7.305, "beta": 90.82}, "sites": [["Ca", "2a", 0, 0, 0], ["Ca", "2a", 0.1338, 0, 0.5244], ["Mg", "2a", 0.4129, 0, 0.3214], ["Pt", "2a", 0.2794, 0, 0.0068], ["Pt", "2a", 0.8488, 0, 0.5305], ["Ga", "2a", 0.4165, 0, 0.7113], ["Ga", "2a", 0.7138, 0, 0.8295], ["Ga", "2a", 0.7248, 0, 0.2144]], "relaxed_in": "r²SCAN", "starting_structure": "a calculated one from the Open Quantum Materials Database"}, "ground_state": {"method": "r²SCAN", "program": "our DFT code", "energy_above_hull_meV_per_atom": 23, "magnetic_order": "none"}, "notes_on_the_results": {"notes": ["Within 1.5 eV of the Fermi level the density of states, per eV and atom and averaged over about 0.1 eV, is highest (0.55) at −0.65 eV. It stays above half of that from −2.18 to +1.23 eV, which reaches beyond those 1.5 eV. Within 1.5 eV of the Fermi level it is lowest (0.18) at the upper end of that range."]}, "run_times": {"this_property": ["Our DFT code, r²SCAN single point with density of states, 2 runs (8 atoms, 405 k-points, 2,601-point k-mesh for the density of states): 55 to 59 s each on 16 vCPUs (AMD EPYC).", "Of these, the runs added for the analysis of the shells (methods run: r²SCAN) used 16 vCPU-minutes.", "Of these, the runs added for the analysis of the Fermi level (methods run: r²SCAN) used 15 vCPU-minutes.", "A calculation may also rest on runs that weren't added for it."]}}